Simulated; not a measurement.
{"formula": "Y3Al5O12", "space_group": "Ia-3d", "property": "sound speeds, the Debye temperature, and rough estimates of the thermal conductivity", "method": {"name": "Christoffel's equation for sound, starting from the crystal as relaxed in SCAN", "program": "VASP 6.6.1", "run_in": "SCAN", "by_quantity": ["Debye temperature, longitudinal speed of sound, transverse speed of sound: SCAN, from the elastic constants"], "in_general": "The elastic constants, from strained cells in the ground state's own method, give the speeds and the Debye temperature. Cahill's model gives the conductivity of a glass, and Slack's formula a rough one for the crystal, with no scattering calculated and the anharmonicity guessed from Poisson's ratio. In our test on 51 measured crystals, with r²SCAN's elastic constants, Slack's was typically off by a factor of 2.6, either way. The ground state's own program gives the stresses. Our own scripts fit the elastic constants to them, and apply the published formulas."}, "values": {"longitudinal_sound_speed_of_a_polycrystal_in_km/s": 8.64, "shear_sound_speed_of_a_polycrystal_in_km/s": 5.0, "Debye_mean_of_the_sound_speeds_in_km/s": 5.55, "highest_sound_speed_in_any_direction_in_km/s": 8.65, "lowest_sound_speed_in_any_direction_in_km/s": 4.97, "acoustic_impedance_of_a_polycrystal_in_MRayl": 39.5, "Debye_temperature_from_the_elastic_constants_in_K": 748, "least_lattice_thermal_conductivity_at_300_K_by_Cahill's_model_in_W/(m_K)": 1.52, "lattice_thermal_conductivity_at_300_K_by_Slack's_formula_in_W/(m_K)": 7.1}, "structure": {"cell": {"a": 11.99}, "sites": [["Y", "24c", 0.125, 0, 0.25], ["Al", "16a", 0, 0, 0], ["Al", "24d", 0.375, 0, 0.25], ["O", "96h", 0.0308, 0.0503, 0.6488]], "relaxed_in": "SCAN", "starting_structure": "a measured one from the Crystallography Open Database"}, "notes_on_the_results": {"notes": ["Sound, from the elastic constants by VASP's SCAN: in a polycrystal 8.64 km/s lengthwise and 5.00 in shear, from a bulk modulus of 189 GPa, a shear modulus of 114 GPa and a density of 4.58 g/cm³. Its acoustic impedance is 39.5 MRayl.", "The three waves' speeds in km/s are 8.62, 5.02 and 5.02 along a. Over all directions they range from 4.97 to 8.65.", "Debye temperature: 748 K, from a mean speed of 5.55 km/s, which is over the single crystal's directions and weights the slowest waves most.", "Cahill's model gives 1.52 W/(m K) at 300 K for the conductivity that its lattice would have as a glass, which is roughly the least that it could have.", "Slack's formula gives 7.1 W/(m K) at 300 K, for 80 atoms in the primitive cell and a Grüneisen parameter of 1.49, which is only guessed from Poisson's ratio, 0.25. No scattering of phonons was calculated."]}, "run_times": {"this_calculation": ["The learned potential PET-OMat, finite-difference Hessian to precondition DFT's relaxation, 2 runs (80 atoms): 21 to 23 s each on 4 vCPUs (Intel Xeon).", "VASP, SCAN relaxation in a fixed cell for the elastic constants, 2 runs (80 atoms, 3×3×3 k-mesh, 3 steps): 22 to 49 min each on 32 vCPUs.", "Together these used 38 vCPU-hours."]}}